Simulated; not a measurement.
{"material": "amorphous Ta₉₁Y₉ oxide", "family": "amorphous high-κ oxides", "design": {"base": "Ta", "second": "Y", "second_percent": 9, "third": null, "third_percent": 0, "fourth": null, "fourth_percent": 0, "nitrogen": 0}, "nominal_atomic_percent": {"O": 70.67, "Ta": 26.69, "Y": 2.64}, "method": "One cell of this glass, which learned potentials quenched from the melt and DFT then relaxed. One cell's values scatter about the glass's. Springs kept the hot anions from pairing. So fast a quench leaves more disorder than a real glass has, and the composition may really crystallise or unmix. VASP then calculated the cells in r²SCAN+rVV10 at one k-point, without spin. A cell counts as relaxed if no force is over 0.15 eV/Å. A learned potential proposes how the ions follow a strain or a field, and directions in which it slides are pinned. That can leave one cell's modulus a fifth too high. The moduli are Voigt's averages, an upper bound. Neighbours are counted within 1.32 times the cation's usual distance to its three nearest anions, and their means are over the cations. The mean bond length averages each kind of bond's median. The formation energy is from the elements' crystals and molecules, whose runs had their own cutoff and k-meshes, with no correction. The electrons' responses are plain r²SCAN's. The spectrum is of independent electrons on a finer mesh, with the empty bands raised by HSE06's shift. Tauc's line is fitted where α is 30,000 to 200,000 per cm, and no gap is given where it ends well below the cells' lowest transitions. The index is at 633 nm, from ε∞ in a finite field, with that spectrum's dispersion.", "check_against_measurements": {"summary": "Against measurements on dense films and bulk glasses of oxides and oxynitrides, this method's mean error, and its root-mean-square error in a change, were: density 1% low and 5% (45 cases); Young's modulus 18% low and 21% (29 cases); index 1% high and 3% (34 cases); dielectric constant κ 3% low and 37% (76 cases); Tauc gap 13% low and 23% (31 cases, and 1 with no value). Over amorphous materials of all sorts, they were 1% high and 2% for 50 bond lengths, and 1% high and 13% for 53 coordination numbers. No formation energy or thermal conductivity was compared.", "properties": {"density": {"bar": "met", "least_change_taken_as_resolved": "12%"}, "Young's modulus": {"bar": "missed, with an error in a change of 21% (23% among films), against a bar of 11% and 64% for predicting no change", "least_change_taken_as_resolved": "26%"}, "refractive index": {"bar": "missed, with an error in a change of 4.1% among films, against a bar of 3.5% and 19% for predicting no change", "least_change_taken_as_resolved": "7%"}, "dielectric constant κ": {"bar": "missed, with an error in a change of 37% (45% among films), against a bar of 15% and 90% for predicting no change", "least_change_taken_as_resolved": "57%"}, "Tauc gap": {"bar": "missed, with an error in a change of 23%, against a bar of 9% and 39% for predicting no change", "least_change_taken_as_resolved": "26%"}, "mean bond length": {"bar": "missed, with an error in a change of 2.7% among films, against a bar of 2% and 22% for predicting no change", "least_change_taken_as_resolved": "4%"}, "mean coordination number": {"bar": "missed, with an error in a change of 13% (15% among films), against a bar of 10% and 69% for predicting no change", "least_change_taken_as_resolved": "17%"}}}, "atoms_in_the_cell": {"O": 73, "Ta": 28, "Y": 2}, "density_g_per_cm3": 7.395, "youngs_modulus_gpa": 107.388, "mean_coordination": 5.8, "mean_bond_length_angstrom": 1.995, "formation_energy_ev_per_atom": -3.084, "static_dielectric_constant": 17.693, "refractive_index": 2.1, "tauc_gap_ev": 4.516, "bulk_modulus_gpa": 68.318, "shear_modulus_gpa": 43.371, "electronic_dielectric_constant": 4.228, "hse06_gap_between_levels_at_gamma_ev": 4.61, "failures": [], "structure_from_the_learned_potential": {"cubic_cell_side_angstrom": 11.327, "positions_angstrom": {"O": [[7.4, 0.598, 6.141], [3.792, 7.069, 9.792], [3.907, 4.791, 4.892], [2.6, 1.919, 4.702], [0.988, 6.313, 1.039], [2.167, 3.914, 2.618], [3.249, 10.851, 2.67], [3.669, 0.41, 7.632], [4.165, 2.219, 9.243], [4.049, 6.576, 7.106], [7.582, 3.394, 7.147], [7.913, 3.092, 1.215], [2.216, 2.524, 0.125], [4.682, 6.98, 1.096], [7.44, 7.041, 11.246], [0.816, 10.732, 0.631], [10.982, 6.285, 3.847], [3.848, 0.055, 11.011], [0.649, 10.598, 7.827], [8.957, 7.561, 5.033], [6.696, 6.399, 2.748], [9.454, 0.264, 8.818], [6.862, 9.289, 4.858], [1.536, 10.558, 5.032], [8.402, 0.985, 11.3], [3.031, 8.961, 0.613], [4.245, 9.723, 9.3], [5.103, 9.026, 2.802], [9.937, 7.292, 10.028], [4.767, 4.511, 2.317], [6.673, 4.247, 4.737], [10.452, 0.968, 6.61], [10.981, 1.071, 4.047], [10.579, 2.002, 1.22], [4.94, 6.999, 4.619], [6.291, 0.974, 10.23], [6.535, 10.899, 8.382], [10.366, 4.731, 0.084], [5.065, 2.591, 6.586], [0.44, 5.267, 8.949], [1.275, 5.923, 6.151], [10.827, 2.051, 10.182], [8.177, 8.805, 7.828], [6.166, 7.639, 8.987], [10.604, 9.155, 3.332], [5.815, 9.305, 0.388], [7.912, 8.696, 2.263], [1.271, 0.543, 9.763], [8.566, 3.403, 9.735], [10.131, 5.274, 6.707], [2.564, 8.735, 7.914], [11.114, 3.912, 3.008], [8.264, 5.942, 8.556], [5.868, 0.376, 1.64], [9.058, 10.116, 5.752], [4.476, 10.809, 4.957], [0.64, 3.45, 5.451], [8.238, 9.46, 10.356], [1.343, 7.617, 10.37], [1.433, 2.167, 7.649], [2.708, 4.181, 7.447], [0.081, 8.268, 6.244], [1.373, 1.338, 2.272], [5.268, 2.975, 0.242], [10.532, 3.137, 7.906], [3.034, 5.059, 0.163], [3.913, 1.978, 2.244], [8.547, 2.384, 4.802], [5.463, 9.022, 6.788], [5.687, 1.738, 4.164], [2.27, 6.471, 3.602], [3.048, 8.411, 5.356], [8.705, 11.114, 3.504]], "Ta": [[9.496, 3.055, 0.106], [0.011, 6.222, 10.467], [1.459, 9.509, 6.519], [7.989, 11.175, 9.808], [8.891, 4.216, 8.074], [0.801, 1.28, 0.263], [8.831, 9.246, 3.802], [7.991, 7.631, 9.452], [4.459, 8.014, 8.221], [5.512, 5.32, 3.771], [6.613, 1.755, 0.669], [0.865, 2.534, 3.702], [3.089, 6.945, 0.131], [7.287, 9.984, 6.663], [4.89, 9.002, 4.691], [10.507, 6.751, 5.557], [4.717, 0.218, 9.225], [11.251, 1.126, 8.378], [6.744, 2.486, 5.536], [4.393, 10.242, 1.182], [9.354, 0.721, 5.108], [0.984, 5.461, 2.708], [3.948, 0.999, 3.83], [3.058, 6.329, 5.469], [3.602, 3.461, 1.107], [3.487, 2.399, 7.566], [0.802, 4.166, 7.163], [6.499, 7.734, 1.372]], "Y": [[0.893, 10.586, 2.923], [1.943, 9.781, 10.023]]}}, "structure_relaxed_by_dft": {"cubic_cell_side_angstrom": 11.292, "positions_angstrom": {"O": [[7.373, 0.607, 6.104], [3.807, 7.038, 9.778], [3.898, 4.745, 4.879], [2.611, 1.93, 4.69], [0.992, 6.394, 1.048], [2.15, 3.888, 2.595], [3.25, 10.783, 2.685], [3.563, 0.395, 7.634], [4.202, 2.241, 9.17], [4.053, 6.55, 7.091], [7.513, 3.333, 7.173], [7.899, 3.085, 1.275], [2.208, 2.536, 0.092], [4.658, 6.955, 1.129], [7.415, 6.987, 11.205], [0.811, 10.674, 0.601], [10.945, 6.251, 3.834], [3.818, 0.078, 10.985], [0.621, 10.552, 7.832], [8.924, 7.537, 5.012], [6.704, 6.37, 2.747], [9.404, 0.298, 8.795], [6.851, 9.247, 4.828], [1.529, 10.557, 5.017], [8.374, 1.012, 11.27], [3.027, 8.944, 0.608], [4.242, 9.694, 9.287], [5.108, 8.988, 2.784], [9.919, 7.252, 9.996], [4.757, 4.482, 2.306], [6.675, 4.265, 4.77], [10.434, 0.956, 6.576], [10.961, 1.045, 4.007], [10.547, 1.952, 1.252], [4.9, 6.971, 4.592], [6.254, 0.915, 10.269], [6.499, 10.897, 8.352], [10.409, 4.714, 0.155], [5.028, 2.517, 6.506], [0.44, 5.206, 8.923], [1.236, 5.914, 6.132], [10.779, 2.045, 10.174], [8.161, 8.815, 7.825], [6.161, 7.656, 8.961], [10.588, 9.109, 3.307], [5.812, 9.279, 0.37], [7.909, 8.66, 2.229], [1.286, 0.572, 9.719], [8.548, 3.448, 9.762], [10.085, 5.239, 6.704], [2.556, 8.713, 7.889], [11.058, 3.897, 2.974], [8.221, 5.944, 8.501], [5.832, 0.363, 1.693], [9.04, 10.091, 5.721], [4.489, 10.798, 4.958], [0.616, 3.432, 5.408], [8.241, 9.427, 10.364], [1.358, 7.588, 10.299], [1.406, 2.199, 7.643], [2.699, 4.185, 7.349], [0.069, 8.267, 6.21], [1.396, 1.308, 2.243], [5.27, 2.966, 0.224], [10.463, 3.106, 7.883], [2.983, 5.057, 0.178], [3.878, 1.953, 2.203], [8.549, 2.406, 4.771], [5.451, 8.996, 6.754], [5.697, 1.768, 4.097], [2.265, 6.427, 3.602], [3.026, 8.388, 5.334], [8.66, 11.082, 3.472]], "Ta": [[9.481, 3.052, 0.161], [0.036, 6.189, 10.443], [1.457, 9.493, 6.495], [7.946, 11.133, 9.79], [8.832, 4.197, 8.067], [0.81, 1.271, 0.266], [8.813, 9.205, 3.782], [7.982, 7.615, 9.44], [4.447, 7.996, 8.221], [5.507, 5.299, 3.764], [6.604, 1.749, 0.718], [0.857, 2.534, 3.671], [3.061, 6.948, 0.147], [7.266, 9.961, 6.631], [4.872, 8.978, 4.68], [10.477, 6.723, 5.551], [4.687, 0.237, 9.198], [11.198, 1.127, 8.363], [6.746, 2.48, 5.513], [4.402, 10.227, 1.184], [9.342, 0.725, 5.063], [0.975, 5.45, 2.683], [3.954, 1.003, 3.813], [3.053, 6.282, 5.476], [3.601, 3.453, 1.081], [3.456, 2.397, 7.504], [0.763, 4.151, 7.134], [6.475, 7.701, 1.37]], "Y": [[0.915, 10.525, 2.887], [1.918, 9.766, 9.971]]}}, "run_times": ["melt and quench on the learned potential PET-MAD-S 1.6 (with VASP's single points, to correct its pressure), 6 runs (102 to 103 atoms): 6,411 to 10,492 s each on 4 vCPUs (AMD EPYC).", "r²SCAN+rVV10 relaxation in VASP, 6 runs (102 to 103 atoms): 381 to 3,103 s each on 16 vCPUs (AMD EPYC, Intel Xeon).", "r²SCAN response to a field in VASP, 4 runs (102 to 103 atoms): 2,335 to 4,666 s each on 16 vCPUs (AMD EPYC).", "r²SCAN+rVV10 force constants in VASP, 4 runs (102 to 103 atoms): 524 to 835 s each on 16 vCPUs (AMD EPYC, Intel Xeon).", "r²SCAN+rVV10 elastic constants in VASP, 6 runs (102 to 103 atoms): 1,132 to 2,086 s each on 16 vCPUs (AMD EPYC, Intel Xeon).", "HSE06 levels in VASP, 4 runs (102 to 103 atoms): 269 to 408 s each on 16 vCPUs (AMD EPYC, Intel Xeon).", "r²SCAN optical spectrum in VASP, 4 runs (102 to 103 atoms): 913 to 1,246 s each on 16 vCPUs (AMD EPYC)."]}